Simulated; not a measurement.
{"material": "amorphous Lu₀.₉Ti₀.₁O₁.₅₅ on GaN", "family": "amorphous insulators on GaN and silicon carbide", "design": {"channel": "GaN", "host": "Lu", "guest": "Ti", "share": 0.1, "nitrogen": 0}, "what": "one cell of amorphous Lu₀.₉Ti₀.₁O₁.₅₅", "formula": "Lu36Ti4O62", "method": "Quenched from the melt with the learned potential PET-MAD, which also gave the vibrations, and relaxed with its cell in r²SCAN (our DFT code). The gap with vibrations is from one snapshot, so its difference from the gap at rest is noisy. A gap is at Γ. It passes over one filled level for every 20 anions, and up to as many empty ones that are spread over fewer than ten atoms. The optical permittivity is from r²SCAN in VASP.", "check_against_measurements": {"summary": "Barriers for holes were compared with 18 photoemission values from three groups, mostly of simple oxides on GaN. A change of insulator within one group's values was 0.63 eV off, against 1.03 eV for predicting no change, but among the metal oxides alone it was hardly better than predicting no change. Barriers for electrons failed the same check (1.6 eV off, no better than no change), and oxynitrides, the interface's own dipole and the other properties are unchecked.", "properties": {"barrier for holes": {"bar": "missed, with an error in a change of 0.63 eV, where 0.5 was allowed and predicting no change gives 1.03", "least_change_taken_as_resolved": "0.65 eV"}}, "failed": {"barrier for electrons": "an error in a change of 1.63 eV, against a bar of 0.50 and 1.60 for predicting no change"}}, "known_limit": "Against 12 measured cases on GaN and SiC, ten of this method's conduction edges were within about 0.8 eV, as often high as low. MgO's was about 3 eV too low, and that of an oxide of Al and Ti 1.5 eV too high. So a change in the barrier for electrons between insulators was no better than predicting none.", "caveats": ["By our own rule, a cell is partly crystallised if its cations' strongest Bragg peak is over half a perfect crystal's. Glassy ones have 0.15 to 0.4 of it, and some lie between.", "The hybrid's gaps of these glasses can miss those of real films by about 2 eV either way. Silica's is 9.9 eV against a measured 8.9 (Afanas'ev and Stesmans, 2000), and MgO's barriers on GaN are 2.3 eV for holes and 0.1 for electrons, against a measured 1.2 and 2.8 (Supardan and colleagues, 2019)."], "quench_ps": 13.8, "partly_crystallised": false, "density_g_cm3": 8.747, "optical_permittivity_zz": 3.777, "gap_ev": {"r2scan": 3.36, "hse06": 4.702, "dielectric_dependent_pbe0": 5.613, "dielectric_dependent_pbe0_with_vibrations": 5.521}, "cations": {"Lu": {"anions_around": 6.167, "median_bond_angstrom": 2.23}, "Ti": {"anions_around": 4.75, "median_bond_angstrom": 1.91}}, "largest_force_left_ev_angstrom": 0.022, "structure_from_learned_potential": {"lattice_angstrom": [[11.2, 0.0, 0.0], [0.0, 11.2, 0.0], [0.0, 0.0, 11.2]], "sites_fractional": [["O", 0.534, 0.9524, 0.8371], ["O", 0.2542, 0.6676, 0.0391], ["Ti", 0.0743, 0.1686, 0.4033], ["O", 0.2773, 0.4622, 0.6243], ["Lu", 0.4502, 0.8947, 0.6753], ["Lu", 0.9839, 0.2188, 0.828], ["O", 0.4669, 0.7072, 0.7517], ["Lu", 0.707, 0.9753, 0.2382], ["O", 0.6244, 0.9812, 0.6108], ["O", 0.5399, 0.4797, 0.835], ["Lu", 0.3799, 0.3976, 0.4804], ["O", 0.7764, 0.922, 0.8746], ["Lu", 0.3315, 0.6422, 0.6015], ["O", 0.7044, 0.7505, 0.6951], ["O", 0.4165, 0.477, 0.0472], ["Lu", 0.6074, 0.5892, 0.6736], ["Lu", 0.3497, 0.8518, 0.3965], ["Lu", 0.8224, 0.2595, 0.3325], ["O", 0.3772, 0.1928, 0.8788], ["Lu", 0.1211, 0.8419, 0.6895], ["O", 0.6673, 0.3825, 0.1402], ["Lu", 0.8629, 0.5056, 0.8454], ["Lu", 0.9787, 0.894, 0.285], ["Lu", 0.7545, 0.2367, 0.0322], ["O", 0.2204, 0.7782, 0.5281], ["O", 0.9549, 0.8435, 0.5878], ["O", 0.2179, 0.2695, 0.4457], ["O", 0.7227, 0.6522, 0.4837], ["O", 0.5095, 0.5184, 0.5312], ["O", 0.2903, 0.5691, 0.3994], ["Lu", 0.1109, 0.6599, 0.3945], ["O", 0.8971, 0.1163, 0.0031], ["O", 0.9562, 0.3197, 0.1939], ["Lu", 0.2687, 0.1275, 0.5939], ["O", 0.9463, 0.1012, 0.3122], ["O", 0.027, 0.5586, 0.5304], ["O", 0.5733, 0.8643, 0.3178], ["O", 0.2243, 0.4744, 0.8877], ["O", 0.6453, 0.233, 0.6761], ["O", 0.2783, 0.9728, 0.7102], ["Lu", 0.5075, 0.2962, 0.7815], ["Lu", 0.6472, 0.7908, 0.875], ["Lu", 0.6588, 0.8264, 0.4917], ["Lu", 0.4798, 0.0536, 0.991], ["O", 0.8339, 0.8689, 0.1457], ["O", 0.0871, 0.0542, 0.5105], ["O", 0.5172, 0.705, 0.0073], ["Lu", 0.2929, 0.3344, 0.9803], ["O", 0.4677, 0.4312, 0.2847], ["Lu", 0.6983, 0.0624, 0.7776], ["Lu", 0.3084, 0.2307, 0.271], ["O", 0.833, 0.3319, 0.9033], ["O", 0.3065, 0.9746, 0.0131], ["O", 0.4696, 0.7711, 0.5234], ["O", 0.6845, 0.1688, 0.2177], ["O", 0.7284, 0.3901, 0.4228], ["O", 0.6191, 0.1772, 0.9181], ["O", 0.9472, 0.7091, 0.2982], ["Lu", 0.8059, 0.3152, 0.6068], ["Lu", 0.881, 0.6642, 0.6067], ["O", 0.0581, 0.9646, 0.1196], ["O", 0.4813, 0.2242, 0.3638], ["O", 0.1499, 0.2039, 0.72], ["Lu", 0.2056, 0.839, 0.1062], ["O", 0.8048, 0.9199, 0.3969], ["O", 0.0653, 0.9595, 0.837], ["Ti", 0.5512, 0.292, 0.223], ["O", 0.966, 0.3746, 0.7214], ["Lu", 0.1024, 0.3954, 0.5975], ["Lu", 0.8877, 0.02, 0.5423], ["O", 0.5831, 0.9209, 0.0938], ["Ti", 0.0617, 0.4335, 0.1418], ["O", 0.1706, 0.8315, 0.2966], ["O", 0.1132, 0.5495, 0.2322], ["O", 0.867, 0.1302, 0.7012], ["O", 0.3885, 0.7493, 0.221], ["Lu", 0.6286, 0.5371, 0.375], ["O", 0.9706, 0.6515, 0.7775], ["O", 0.7712, 0.4967, 0.6795], ["Lu", 0.3742, 0.6103, 0.8961], ["O", 0.2291, 0.7026, 0.7725], ["Lu", 0.0418, 0.1466, 0.1256], ["O", 0.7549, 0.156, 0.4762], ["O", 0.1709, 0.1172, 0.2716], ["O", 0.1309, 0.2147, 0.9729], ["O", 0.4209, 0.2469, 0.6108], ["O", 0.7547, 0.629, 0.9593], ["Lu", 0.319, 0.5572, 0.1998], ["Lu", 0.1081, 0.6282, 0.9074], ["Lu", 0.8777, 0.68, 0.1246], ["Lu", 0.9354, 0.9228, 0.9711], ["O", 0.2173, 0.3593, 0.1587], ["Lu", 0.5631, 0.1415, 0.52], ["O", 0.4415, 0.2203, 0.127], ["O", 0.6421, 0.6437, 0.2009], ["O", 0.9835, 0.5134, 0.0232], ["O", 0.3979, 0.0117, 0.4969], ["Ti", 0.5391, 0.7744, 0.1657], ["Lu", 0.6031, 0.5296, 0.031], ["O", 0.972, 0.282, 0.4739], ["Lu", 0.2187, 0.0684, 0.8677], ["O", 0.0226, 0.7563, 0.0273]]}, "structure_after_r2scan": {"lattice_angstrom": [[11.339, 0.056, -0.066], [0.056, 11.178, -0.021], [-0.066, -0.021, 11.207]], "sites_fractional": [["O", 0.5378, 0.9498, 0.8362], ["O", 0.2534, 0.6649, 0.039], ["Ti", 0.0815, 0.1684, 0.4052], ["O", 0.2667, 0.4711, 0.6211], ["Lu", 0.4508, 0.8948, 0.6762], ["Lu", 0.9843, 0.2127, 0.8257], ["O", 0.4569, 0.7054, 0.7482], ["Lu", 0.7086, 0.9695, 0.2315], ["O", 0.6203, 0.9788, 0.6087], ["O", 0.5427, 0.4812, 0.8392], ["Lu", 0.3709, 0.4041, 0.4856], ["O", 0.7777, 0.9253, 0.8803], ["Lu", 0.3253, 0.6488, 0.6055], ["O", 0.7014, 0.748, 0.7068], ["O", 0.4176, 0.4778, 0.0489], ["Lu", 0.6036, 0.5902, 0.6776], ["Lu", 0.3423, 0.8559, 0.3988], ["Lu", 0.8261, 0.2578, 0.3314], ["O", 0.3792, 0.1947, 0.8744], ["Lu", 0.1227, 0.8573, 0.684], ["O", 0.6659, 0.3777, 0.1414], ["Lu", 0.8568, 0.5017, 0.8486], ["Lu", 0.9783, 0.8935, 0.2821], ["Lu", 0.7527, 0.232, 0.029], ["O", 0.2166, 0.7839, 0.5276], ["O", 0.9533, 0.8455, 0.5893], ["O", 0.2215, 0.2709, 0.4471], ["O", 0.7164, 0.6514, 0.4878], ["O", 0.5067, 0.5167, 0.5348], ["O", 0.2908, 0.5754, 0.3958], ["Lu", 0.1092, 0.6595, 0.3951], ["O", 0.9004, 0.1167, 0.0065], ["O", 0.9652, 0.3209, 0.2003], ["Lu", 0.2721, 0.134, 0.5973], ["O", 0.9514, 0.0966, 0.32], ["O", 0.0223, 0.5611, 0.5303], ["O", 0.5726, 0.8651, 0.3134], ["O", 0.2335, 0.4762, 0.881], ["O", 0.6471, 0.2326, 0.6749], ["O", 0.2816, 0.9773, 0.7134], ["Lu", 0.5128, 0.2972, 0.7823], ["Lu", 0.6527, 0.7929, 0.8868], ["Lu", 0.6542, 0.8276, 0.4858], ["Lu", 0.4808, 0.0518, 0.9887], ["O", 0.8393, 0.8654, 0.1399], ["O", 0.0968, 0.0548, 0.5152], ["O", 0.5158, 0.7072, 0.007], ["Lu", 0.2962, 0.3358, 0.9792], ["O", 0.4562, 0.4105, 0.2914], ["Lu", 0.6993, 0.0583, 0.7723], ["Lu", 0.3164, 0.2341, 0.271], ["O", 0.8378, 0.3269, 0.906], ["O", 0.3085, 0.9757, 0.0133], ["O", 0.4658, 0.772, 0.5204], ["O", 0.6948, 0.1635, 0.212], ["O", 0.7311, 0.3882, 0.4232], ["O", 0.6193, 0.1745, 0.9129], ["O", 0.9488, 0.7076, 0.2949], ["Lu", 0.8041, 0.3146, 0.606], ["Lu", 0.8784, 0.6659, 0.6102], ["O", 0.0606, 0.9653, 0.1207], ["O", 0.4929, 0.1961, 0.3499], ["O", 0.1514, 0.2102, 0.7214], ["Lu", 0.2085, 0.839, 0.1073], ["O", 0.8018, 0.9177, 0.3949], ["O", 0.0629, 0.977, 0.8332], ["Ti", 0.5535, 0.2807, 0.2206], ["O", 0.9611, 0.3719, 0.7216], ["Lu", 0.0955, 0.3951, 0.5998], ["Lu", 0.8936, 0.0248, 0.5332], ["O", 0.5836, 0.9191, 0.09], ["Ti", 0.0673, 0.432, 0.1415], ["O", 0.1649, 0.8313, 0.2979], ["O", 0.1131, 0.5519, 0.2304], ["O", 0.8665, 0.1257, 0.6979], ["O", 0.3763, 0.7635, 0.2174], ["Lu", 0.6216, 0.5312, 0.3829], ["O", 0.9632, 0.6418, 0.7806], ["O", 0.7652, 0.4938, 0.6819], ["Lu", 0.3759, 0.6125, 0.8988], ["O", 0.2201, 0.7125, 0.7698], ["Lu", 0.0453, 0.1489, 0.1269], ["O", 0.7551, 0.1552, 0.4738], ["O", 0.1758, 0.1241, 0.2706], ["O", 0.1333, 0.2182, 0.9758], ["O", 0.4241, 0.252, 0.6082], ["O", 0.7563, 0.6266, 0.9747], ["Lu", 0.3179, 0.557, 0.2002], ["Lu", 0.1102, 0.625, 0.899], ["Lu", 0.8967, 0.6771, 0.1155], ["Lu", 0.94, 0.9271, 0.9685], ["O", 0.2237, 0.3649, 0.1576], ["Lu", 0.5647, 0.1409, 0.5183], ["O", 0.4429, 0.2172, 0.1198], ["O", 0.6036, 0.633, 0.2127], ["O", 0.9912, 0.5105, 0.0191], ["O", 0.3949, 0.0137, 0.5], ["Ti", 0.5274, 0.7764, 0.1681], ["Lu", 0.6009, 0.5298, 0.04], ["O", 0.9749, 0.2795, 0.4756], ["Lu", 0.2213, 0.0724, 0.8703], ["O", 0.0315, 0.7584, 0.0194]]}, "run_times": ["r²SCAN and HSE06 on the channel's crystal in our DFT code (4 atoms): 11 s on 16 vCPUs (Intel Xeon).", "melt, quench and vibrations of the glass with PET-MAD, 6 runs (102 atoms): 1,221 to 1,552 s each on 4 vCPUs (AMD EPYC, Intel Xeon).", "r²SCAN relaxation of the glass in our DFT code, 6 runs (102 atoms): 172 to 1,055 s each on 16 vCPUs (AMD EPYC, Intel Xeon).", "levels of the glass in our DFT code, once with HSE06 and twice with dielectric-dependent PBE0, 6 runs (102 atoms): 502 to 1,461 s each on 16 vCPUs (AMD EPYC, Intel Xeon).", "melt and quench of the insulator on the channel with PET-MAD, 10 runs (279 atoms): 645 to 2,019 s each on 16 vCPUs (AMD EPYC, Intel Xeon).", "r²SCAN relaxation of the stack in our DFT code, 10 runs (369 atoms): 510 to 1,086 s each on 16 vCPUs (AMD EPYC, Intel Xeon)."]}